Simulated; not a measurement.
{"material": "Fm-3m NdSe(100) on P4₂/mnm TaO₂(100)", "family": "joints between two conductors", "design": {"substrate": "TaO2", "film": "NdSe", "fit": 1}, "method": "One abrupt interface between two stoichiometric slabs in vacuum, at 0 K, with the film strained to the substrate. Indices are on the axes of each space group's standard setting. Each crystal was relaxed beforehand in r²SCAN+rVV10 in VASP. The learned potential PET-MAD ranked its faces and endings, and with D3 chose the arrangement, and but for magnetic metals and some other magnets set the film's thinning and inner displacements and each slab's far face, which DFT holds as they are. r²SCAN+rVV10 in our DFT code (PAW, 480 eV, dipole correction) relaxed up to 6 Å on each side of the interface, and the same atoms of each slab alone, for up to three pairs of endings. The values are those of the pair with the highest work of separation less the cost of its two cuts, which is the potential's less what the bare slabs gain in DFT.", "check_against_measurements": {"summary": "The works were compared with published values for 30 pairs. The 6 pairs of solid elements, whose values rest on estimated surface energies, were 0.27 J/m² off (root mean square), but the 24 of a metal on a carbide, nitride or boride, mostly measured as liquid drops and then raised by 28% (the median by which the solid metals' calculated surface energies exceed their liquids' measured surface tensions), were 1.3 J/m² too high on average, and their differences hardly beat predicting none (1.15 against 1.26 J/m²). The work functions of 41 faces, nearly all of elements, were 0.31 eV off, and 0.11 eV too low on average. Works between other compounds, and the distance, are unchecked. About a fifth of the library was added after this comparison: most of its magnets, ordered alloys and semimetals, every crystal of over 24 atoms, and those with Pr, Nd or a noble gas.", "properties": {"work of separation": {"bar": "missed, with an error in a change of 1.18 J/m², against a bar of 0.45 and 1.44 for predicting no change", "least_change_taken_as_resolved": "1.45 J/m²"}, "contact potential": {"bar": "missed, with an error in a change of 0.41 eV, against a bar of 0.30 and 0.82 for predicting no change", "least_change_taken_as_resolved": "0.45 eV"}}}, "warnings": ["The 4f electrons of Nd are held in the core, as for a trivalent atom, by pslibrary's PAW files with an added f projector that was set by agreement with VASP.", "Nothing tests how far the two crystals would react in time, or whether this interface could be grown. Other faces, endings or oxygen contents can give very different values."], "caution": "Some of these results are doubtful; see the notes after them.", "substrate": {"formula": "TaO2", "space_group": "P4_2/mnm", "lattice_lengths_A": [4.948, 4.948, 2.853], "face": "(100)", "cells_in_the_ending": 1, "outer_planes_before_relaxing": "O, Ta at 1.1 Å, O at 2.1 Å, O at 2.5 Å", "on_the_relaxed_bare_face": "each element's outermost atom lies at a depth of 0.0 Å for O and 1.3 Å for Ta", "bare_work_function_eV": 4.6}, "film": {"formula": "NdSe", "space_group": "Fm-3m", "lattice_lengths_A": [5.956, 5.956, 5.956], "face": "(100)", "cells_in_the_ending": 1, "outer_planes_before_relaxing": "NdSe, NdSe at 3.0 Å", "on_the_relaxed_bare_face": "each element's outermost atom lies at a depth of 0.0 Å for Se and 0.4 Å for Nd", "note": "The lattice lengths are the unstrained crystal's, and the bare levels the strained film's.", "bare_work_function_eV": 2.59}, "fit": "5 cells of NdSe(100) on 6 of TaO₂(100), with [001] along [01-1], in 84.7 Å² and 130 atoms; the film is strained by −0.4% and −4.1% in the plane and +0.6% along its normal", "values": {"work_of_separation_J_per_m2": 1.24, "shortest_distance_across_A": 2.27, "contact_potential_eV": -2.0}, "standard_errors": {}, "definitions": {"work_of_separation_J_per_m2": "The energy to part the interface into two relaxed slabs, with the film still strained.", "shortest_distance_across_A": "The shortest distance between an atom of the substrate and one of the film.", "contact_potential_eV": "The film's work function less the substrate's, on the bare faces that join."}, "search": ["the learned potential PET-MAD, with D3's dispersion, relaxed 32 placings, and has a work of separation of 1.14 J/m² for this one", "TaO₂ ends, before relaxing and in one cell of its face, in O, Ta at 1.1 Å, O at 2.1 Å, O at 2.5 Å", "NdSe ends, before relaxing and in one cell of its face, in NdSe, NdSe at 3.0 Å", "the potential has no spin, and was given La in place of Nd"], "other_endings": [], "bonding": "shortest distance across 2.27 Å (Nd–O, the film's atom first); contacts within 1.17 times their covalent radii and 0.7 Å of both atoms' shortest: Nd–O 10.6 per nm² at 2.27–2.70 Å", "structure": {"cell_A": [[2.853, 4.948, 0.0], [-14.267, 4.948, 0.0], [0.0, 0.0, 38.4]], "symbols": "O Ta O O Ta O O Ta O O Ta O O Ta O O Ta O O Ta O O Ta O O Ta O O Ta O O Ta O O Ta O O Ta O O Ta O O Ta O O Ta O O Ta O O Ta O O Ta O O Ta O O Ta O O Ta O O Ta O O Ta O O Ta O O Ta O O Ta O O Ta O O Ta O O Ta O Nd Se Nd Se Nd Se Nd Se Nd Se Nd Se Nd Se Nd Se Nd Se Nd Se Nd Se Nd Se Nd Se Nd Se Nd Se Nd Se Nd Se Nd Se Nd Se Nd Se", "substrate_atoms": 90, "positions_from_the_learned_potential_A": [[-9.98, 5.33, 7.12], [-11.41, 4.9, 8.35], [-9.98, 8.56, 9.05], [-11.42, 6.23, 9.7], [-9.99, 7.4, 10.73], [-11.42, 8.56, 11.7], [-9.99, 6.05, 12.15], [-11.41, 4.95, 13.2], [-10.0, 8.8, 14.25], [-11.45, 6.29, 14.63], [-10.11, 7.4, 15.67], [-11.42, 8.62, 16.8], [-10.06, 6.07, 17.22], [-11.45, 4.9, 18.0], [-12.8, 5.07, 19.52], [-7.13, 5.33, 7.12], [-8.56, 4.9, 8.35], [-9.98, 3.62, 9.05], [-8.56, 6.23, 9.7], [-7.13, 7.4, 10.73], [-8.56, 8.56, 11.7], [-7.14, 6.05, 12.15], [-8.56, 4.95, 13.2], [-10.01, 3.85, 14.24], [-8.61, 6.36, 14.66], [-7.05, 7.42, 15.68], [-8.6, 8.4, 16.77], [-7.2, 6.02, 17.08], [-8.36, 4.94, 18.32], [-10.15, 4.33, 19.42], [-4.28, 5.33, 7.12], [-5.7, 4.9, 8.35], [-7.13, 3.62, 9.05], [-5.71, 6.23, 9.7], [-4.28, 7.4, 10.73], [-8.56, 3.62, 11.7], [-4.28, 6.05, 12.15], [-5.71, 4.95, 13.2], [-7.14, 3.85, 14.25], [-5.69, 6.29, 14.64], [-4.42, 7.46, 15.71], [-8.69, 3.6, 16.86], [-4.2, 6.24, 17.32], [-5.72, 4.84, 17.89], [-6.73, 5.6, 19.52], [-1.42, 5.33, 7.12], [-2.85, 4.9, 8.35], [-4.28, 3.62, 9.05], [-2.86, 6.23, 9.7], [-4.28, 2.45, 10.73], [-5.71, 3.62, 11.7], [-1.43, 6.05, 12.15], [-2.85, 4.95, 13.2], [-4.26, 3.81, 14.19], [-2.85, 6.35, 14.75], [-4.13, 2.45, 15.62], [-5.65, 3.53, 16.54], [-1.38, 6.32, 17.37], [-2.8, 4.99, 18.04], [-4.28, 4.18, 19.15], [-12.84, 5.33, 7.12], [-11.41, 9.84, 8.35], [1.43, 3.62, 9.05], [-0.0, 1.28, 9.7], [-12.84, 7.4, 10.73], [-0.0, 3.62, 11.7], [-12.84, 6.05, 12.15], [0.0, 0.0, 13.2], [1.43, 3.85, 14.21], [0.02, 1.39, 14.7], [-12.75, 7.48, 15.65], [0.03, 3.64, 16.72], [-12.79, 6.28, 17.26], [0.07, 0.15, 18.07], [1.49, 4.66, 19.42], [1.43, 5.33, 7.12], [0.0, 4.9, 8.35], [-1.42, 3.62, 9.05], [-2.86, 1.28, 9.7], [-1.43, 2.45, 10.73], [-2.86, 3.62, 11.7], [-1.43, 1.1, 12.15], [0.0, 4.95, 13.2], [-1.42, 3.85, 14.22], [-2.77, 1.28, 14.66], [-1.47, 2.51, 15.65], [-2.85, 3.71, 16.67], [-1.41, 1.31, 17.28], [0.0, 5.0, 18.04], [-1.43, 4.58, 19.44], [-8.36, 4.7, 30.92], [-6.93, 7.18, 31.28], [-6.94, 7.17, 28.04], [-8.36, 4.7, 27.99], [-8.35, 4.7, 25.02], [-6.93, 7.19, 24.89], [-6.88, 7.36, 20.96], [-8.31, 4.83, 22.07], [0.77, 2.72, 30.92], [-0.66, 0.25, 31.28], [-0.66, 0.25, 28.04], [0.77, 2.72, 27.99], [0.75, 2.7, 25.01], [2.18, 5.17, 24.82], [2.25, 5.07, 21.63], [0.75, 2.63, 21.93], [-9.5, 8.66, 30.92], [-10.93, 6.19, 31.28], [-10.93, 6.18, 28.04], [-9.5, 8.66, 27.99], [-9.53, 8.61, 25.05], [-10.96, 6.13, 24.79], [-10.99, 5.93, 21.37], [-9.51, 8.39, 22.07], [-4.37, 5.69, 30.92], [-5.79, 3.22, 31.28], [-5.79, 3.22, 28.04], [-4.37, 5.69, 27.99], [-4.35, 5.75, 24.97], [-5.76, 3.27, 24.88], [-5.82, 3.6, 20.91], [-4.29, 5.99, 21.9], [-3.22, 1.73, 30.92], [-1.8, 4.21, 31.28], [-1.8, 4.21, 28.04], [-3.23, 1.73, 27.99], [-3.21, 1.77, 24.98], [-1.79, 4.24, 24.87], [-1.78, 4.29, 21.76], [-3.22, 1.84, 21.84]], "relaxed_positions_A": [[-9.98, 5.33, 7.12], [-11.41, 4.9, 8.35], [-9.98, 8.56, 9.05], [-11.42, 6.23, 9.7], [-9.99, 7.4, 10.73], [-11.42, 8.56, 11.7], [-9.99, 6.05, 12.15], [-11.41, 4.95, 13.2], [-9.99, 8.78, 14.22], [-11.45, 6.3, 14.59], [-10.08, 7.36, 15.69], [-11.42, 8.46, 16.86], [-10.0, 5.91, 17.05], [-11.47, 4.89, 18.08], [-12.77, 5.45, 19.6], [-7.13, 5.33, 7.12], [-8.56, 4.9, 8.35], [-9.98, 3.62, 9.05], [-8.56, 6.23, 9.7], [-7.13, 7.4, 10.73], [-8.56, 8.56, 11.7], [-7.14, 6.05, 12.15], [-8.56, 4.95, 13.2], [-10.02, 3.87, 14.22], [-8.56, 6.35, 14.63], [-7.05, 7.47, 15.68], [-8.61, 8.46, 16.69], [-7.24, 6.11, 17.13], [-8.41, 5.04, 18.31], [-10.11, 4.25, 19.41], [-4.28, 5.33, 7.12], [-5.7, 4.9, 8.35], [-7.13, 3.62, 9.05], [-5.71, 6.23, 9.7], [-4.28, 7.4, 10.73], [-8.56, 3.62, 11.7], [-4.28, 6.05, 12.15], [-5.71, 4.95, 13.2], [-7.11, 3.83, 14.2], [-5.75, 6.29, 14.63], [-4.44, 7.45, 15.68], [-8.6, 3.6, 16.86], [-4.25, 6.08, 17.15], [-5.79, 4.87, 17.97], [-6.79, 5.58, 19.57], [-1.42, 5.33, 7.12], [-2.85, 4.9, 8.35], [-4.28, 3.62, 9.05], [-2.86, 6.23, 9.7], [-4.28, 2.45, 10.73], [-5.71, 3.62, 11.7], [-1.43, 6.05, 12.15], [-2.85, 4.95, 13.2], [-4.28, 3.88, 14.25], [-2.83, 6.33, 14.71], [-4.19, 2.49, 15.64], [-5.74, 3.54, 16.61], [-1.42, 6.33, 17.36], [-2.78, 5.01, 18.07], [-4.3, 4.29, 19.23], [-12.84, 5.33, 7.12], [-11.41, 9.84, 8.35], [1.43, 3.62, 9.05], [-0.0, 1.28, 9.7], [-12.84, 7.4, 10.73], [-0.0, 3.62, 11.7], [-12.84, 6.05, 12.15], [0.0, 0.0, 13.2], [1.4, 3.89, 14.27], [0.0, 1.4, 14.65], [-12.74, 7.44, 15.63], [0.01, 3.53, 16.77], [-12.84, 6.12, 17.12], [0.14, 0.02, 18.09], [1.42, 4.85, 19.39], [1.43, 5.33, 7.12], [0.0, 4.9, 8.35], [-1.42, 3.62, 9.05], [-2.86, 1.28, 9.7], [-1.43, 2.45, 10.73], [-2.86, 3.62, 11.7], [-1.43, 1.1, 12.15], [0.0, 4.95, 13.2], [-1.4, 3.83, 14.22], [-2.88, 1.31, 14.64], [-1.53, 2.47, 15.65], [-2.81, 3.63, 16.78], [-1.36, 1.12, 17.13], [-0.06, 4.98, 17.97], [-1.39, 4.64, 19.48], [-8.28, 4.87, 30.76], [-6.85, 7.35, 31.13], [-6.86, 7.34, 27.88], [-8.28, 4.87, 27.84], [-8.29, 4.86, 24.95], [-6.86, 7.34, 24.8], [-6.96, 7.41, 20.97], [-8.36, 4.87, 22.05], [0.85, 2.89, 30.76], [-0.58, 0.42, 31.13], [-0.58, 0.42, 27.88], [0.85, 2.89, 27.84], [0.85, 2.87, 24.95], [2.27, 5.35, 24.71], [2.45, 5.23, 21.38], [0.86, 2.85, 21.98], [-9.42, 8.83, 30.76], [-10.85, 6.36, 31.13], [-10.85, 6.35, 27.88], [-9.43, 8.83, 27.84], [-9.44, 8.78, 24.96], [-10.88, 6.31, 24.78], [-10.96, 6.1, 21.19], [-9.45, 8.55, 22.06], [-4.29, 5.86, 30.76], [-5.71, 3.39, 31.13], [-5.72, 3.38, 27.88], [-4.29, 5.86, 27.84], [-4.29, 5.92, 24.92], [-5.69, 3.43, 24.77], [-5.78, 3.73, 20.99], [-4.25, 6.1, 21.92], [-3.15, 1.9, 30.76], [-1.72, 4.38, 31.13], [-1.72, 4.37, 27.88], [-3.15, 1.9, 27.84], [-3.14, 1.94, 24.91], [-1.71, 4.41, 24.81], [-1.7, 4.46, 21.73], [-3.14, 2.0, 21.86]], "largest_force_eV_per_A": 0.079}, "notes_on_the_results": {"warnings": ["The joined cell has rearranged, moving an atom of O in TaO₂ by 1.8 Å, and another search could end elsewhere."]}, "run_times": ["structure search with the learned potential PET-MAD and D3 (130 atoms): 225 s on 16 vCPUs (AMD EPYC).", "r²SCAN+rVV10 relaxation of a slab in our DFT code, 3 runs (40 to 130 atoms): 69 to 1,302 s each on 16 vCPUs (AMD EPYC).", "r²SCAN+rVV10 single point of a slab in our DFT code, 3 runs (40 to 130 atoms): 60 to 183 s each on 16 vCPUs (AMD EPYC, Intel Xeon)."]}